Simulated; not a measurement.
{"formula": "Na5W14O44", "space_group": "P-1", "property": "electric field gradients and quadrupole couplings", "method": {"name": "r²SCAN+U (U = 3 eV on W)", "program": "dft", "known_error": "In our tests on 74 crystals, none a known magnet or with a U, 83 quadrupole couplings lay typically 10% from the measured ones, but small ones can be far off, and in four salts with nearly degenerate d orbitals Fe's Mössbauer splittings were mostly 1.6 to 3 times too large."}, "notes": ["The gradients are for atoms at rest. Vzz is the tensor's principal value of largest size. A coupling is the size of eQVzz/h, for the isotope's tabulated quadrupole moment Q (Stone, IAEA, INDC(NDS)-0833, 2021). A site's number counts its element's sites in the structure's order.", "Spin–orbit coupling is left out, which can move the gradients at and beside W. In our tests it moved some heavy elements' by next to nothing, and Bi's in Bi₂Se₃ by over half.", "The gradients are those of the magnetic state, whose order, uneven filling of the orbitals or slight distortion can give a site a gradient or an asymmetry that the structure's symmetry forbids. Where it makes a site's atoms differ, the largest is given. An NQR line leaves out the hyperfine field of that order, which would split it.", "The remaining notes are on the crystal's structure and ground state.", "r²SCAN+U can choose the wrong magnetic order, or give one to a crystal that really has none."], "caution": "Some of these results are doubtful; see the notes after them.", "values": {"sites": {"Na1": {"Vzz_1e21_V_per_m2": 0.53, "asymmetry": 0.79, "Vzz_axis": "at 53° to its shortest bond (to O)", "isotope": "23Na", "quadrupole_coupling_size_MHz": 1.34, "highest_NQR_line_MHz": 0.74}, "Na2": {"Vzz_1e21_V_per_m2": -1.77, "asymmetry": 0.27, "Vzz_axis": "towards a neighbouring O", "isotope": "23Na", "quadrupole_coupling_size_MHz": 4.46, "highest_NQR_line_MHz": 2.26}, "Na3": {"Vzz_1e21_V_per_m2": -2.49, "asymmetry": 0.09, "Vzz_axis": "towards a neighbouring O", "isotope": "23Na", "quadrupole_coupling_size_MHz": 6.27, "highest_NQR_line_MHz": 3.14}, "W1": {"Vzz_1e21_V_per_m2": 16.8, "asymmetry": 0.6}, "W2": {"Vzz_1e21_V_per_m2": 23.1, "asymmetry": 0.43}, "W3": {"Vzz_1e21_V_per_m2": -13.1, "asymmetry": 0.89}, "W4": {"Vzz_1e21_V_per_m2": 16.8, "asymmetry": 0.67}, "W5": {"Vzz_1e21_V_per_m2": -16.3, "asymmetry": 0.48}, "W6": {"Vzz_1e21_V_per_m2": 17.7, "asymmetry": 0.94}, "W7": {"Vzz_1e21_V_per_m2": 6.3, "asymmetry": 0.51}, "O1": {"Vzz_1e21_V_per_m2": 5.06, "asymmetry": 0.17, "isotope": "17O", "quadrupole_coupling_size_MHz": 3.13, "highest_NQR_line_MHz": 0.934}, "O2": {"Vzz_1e21_V_per_m2": 4.04, "asymmetry": 0.66, "isotope": "17O", "quadrupole_coupling_size_MHz": 2.5, "highest_NQR_line_MHz": 0.7}, "O3": {"Vzz_1e21_V_per_m2": 5.01, "asymmetry": 0.72, "isotope": "17O", "quadrupole_coupling_size_MHz": 3.1, "highest_NQR_line_MHz": 0.86}, "O4": {"Vzz_1e21_V_per_m2": 4.66, "asymmetry": 0.93, "isotope": "17O", "quadrupole_coupling_size_MHz": 2.89, "highest_NQR_line_MHz": 0.772}, "O5": {"Vzz_1e21_V_per_m2": 4.83, "asymmetry": 0.9, "isotope": "17O", "quadrupole_coupling_size_MHz": 2.99, "highest_NQR_line_MHz": 0.804}, "O6": {"Vzz_1e21_V_per_m2": 2.05, "asymmetry": 0.58, "isotope": "17O", "quadrupole_coupling_size_MHz": 1.27, "highest_NQR_line_MHz": 0.36}, "O7": {"Vzz_1e21_V_per_m2": -1.59, "asymmetry": 0.42, "isotope": "17O", "quadrupole_coupling_size_MHz": 0.983, "highest_NQR_line_MHz": 0.286}, "O8": {"Vzz_1e21_V_per_m2": 3.6, "asymmetry": 0.31, "isotope": "17O", "quadrupole_coupling_size_MHz": 2.23, "highest_NQR_line_MHz": 0.656}, "O9": {"Vzz_1e21_V_per_m2": 1.28, "asymmetry": 0.69, "isotope": "17O", "quadrupole_coupling_size_MHz": 0.791, "highest_NQR_line_MHz": 0.22}, "O10": {"Vzz_1e21_V_per_m2": -4.49, "asymmetry": 0.87, "isotope": "17O", "quadrupole_coupling_size_MHz": 2.78, "highest_NQR_line_MHz": 0.75}, "O11": {"Vzz_1e21_V_per_m2": -2.59, "asymmetry": 0.67, "isotope": "17O", "quadrupole_coupling_size_MHz": 1.61, "highest_NQR_line_MHz": 0.449}, "O12": {"Vzz_1e21_V_per_m2": 1.1, "asymmetry": 0.47, "isotope": "17O", "quadrupole_coupling_size_MHz": 0.678, "highest_NQR_line_MHz": 0.195}, "O13": {"Vzz_1e21_V_per_m2": -2.14, "asymmetry": 0.31, "isotope": "17O", "quadrupole_coupling_size_MHz": 1.32, "highest_NQR_line_MHz": 0.39}, "O14": {"Vzz_1e21_V_per_m2": 2.09, "asymmetry": 0.16, "isotope": "17O", "quadrupole_coupling_size_MHz": 1.29, "highest_NQR_line_MHz": 0.385}, "O15": {"Vzz_1e21_V_per_m2": 5.03, "asymmetry": 0.78, "isotope": "17O", "quadrupole_coupling_size_MHz": 3.12, "highest_NQR_line_MHz": 0.855}, "O16": {"Vzz_1e21_V_per_m2": 4.38, "asymmetry": 0.25, "isotope": "17O", "quadrupole_coupling_size_MHz": 2.71, "highest_NQR_line_MHz": 0.804}, "O17": {"Vzz_1e21_V_per_m2": 3.24, "asymmetry": 0.41, "isotope": "17O", "quadrupole_coupling_size_MHz": 2.01, "highest_NQR_line_MHz": 0.584}, "O18": {"Vzz_1e21_V_per_m2": -4.46, "asymmetry": 0.99, "isotope": "17O", "quadrupole_coupling_size_MHz": 2.76, "highest_NQR_line_MHz": 0.731}, "O19": {"Vzz_1e21_V_per_m2": 4.82, "asymmetry": 0.3, "isotope": "17O", "quadrupole_coupling_size_MHz": 2.98, "highest_NQR_line_MHz": 0.879}, "O20": {"Vzz_1e21_V_per_m2": 4.8, "asymmetry": 0.48, "isotope": "17O", "quadrupole_coupling_size_MHz": 2.97, "highest_NQR_line_MHz": 0.857}, "O21": {"Vzz_1e21_V_per_m2": 5.18, "asymmetry": 0.65, "isotope": "17O", "quadrupole_coupling_size_MHz": 3.21, "highest_NQR_line_MHz": 0.899}, "O22": {"Vzz_1e21_V_per_m2": 4.71, "asymmetry": 0.84, "isotope": "17O", "quadrupole_coupling_size_MHz": 2.92, "highest_NQR_line_MHz": 0.792}}}, "structure": {"cell": {"a": 7.289, "b": 7.308, "c": 18.515, "alpha": 96.15, "beta": 90.67, "gamma": 119.62}, "sites": [["Na", "1a", 0, 0, 0], ["Na", "2i", 0.1883, 0.3434, 0.1612], ["Na", "2i", 0.3008, 0.058, 0.6128], ["W", "2i", 0.1895, 0.864, 0.1845], ["W", "2i", 0.2255, 0.4552, 0.3732], ["W", "2i", 0.213, 0.9561, 0.4014], ["W", "2i", 0.2783, 0.552, 0.5962], ["W", "2i", 0.2903, 0.1251, 0.8194], ["W", "2i", 0.3173, 0.6344, 0.8139], ["W", "2i", 0.3445, 0.6869, 0.0267], ["O", "2i", 0.0131, 0.05, 0.8482], ["O", "2i", 0.0227, 0.4163, 0.8271], ["O", "2i", 0.0598, 0.618, 0.6085], ["O", "2i", 0.0689, 0.26, 0.6089], ["O", "2i", 0.1503, 0.173, 0.3917], ["O", "2i", 0.1882, 0.9173, 0.2794], ["O", "2i", 0.1988, 0.4081, 0.2805], ["O", "2i", 0.208, 0.8198, 0.0651], ["O", "2i", 0.2172, 0.4245, 0.0469], ["O", "2i", 0.2327, 0.8394, 0.8264], ["O", "2i", 0.2425, 0.086, 0.7265], ["O", "2i", 0.2606, 0.5141, 0.5014], ["O", "2i", 0.249, 0.991, 0.4944], ["O", "2i", 0.2913, 0.5856, 0.7179], ["O", "2i", 0.3003, 0.7442, 0.3844], ["O", "2i", 0.3358, 0.6836, 0.9311], ["O", "2i", 0.3824, 0.1756, 0.9378], ["O", "2i", 0.3845, 0.4196, 0.8321], ["O", "2i", 0.3934, 0.1612, 0.1737], ["O", "2i", 0.405, 0.7978, 0.1814], ["O", "2i", 0.4861, 0.4681, 0.6111], ["O", "2i", 0.4884, 0.8363, 0.6127]], "relaxed_in": "r²SCAN+U (U = 3 eV on W)", "starting_structure": "a measured one from the Crystallography Open Database"}, "ground_state": {"method": "r²SCAN+U", "program": "dft", "energy_above_hull_meV_per_atom": 10, "magnetic_order": "ferromagnetic", "kind_of_order_is_decided_in_this_method": false}, "notes_on_the_results": {"notes": ["At W1, W2, W3, W4, W5, W6, W7, O1, O2, O3, O4, O5, O6, O7, O8, O9, O10, O11, O12, O13, O14, O15, O16, O17, O18, O19, O20, O21 and O22, a coarser mesh of k-points may change the gradient by up to a quarter, or by 0.04 × 10²¹ V/m² where it is small.", "We haven't compared a gradient at W1, W2, W3, W4, W5, W6 and W7 with measurement, so the known error doesn't cover it.", "Where the asymmetry is near 1, Vzz's sign and axis say little.", "The remaining notes are on the crystal's structure and ground state.", "The magnetic order is undecided, since a rougher run with opposed spins, which are slight within the atomic spheres, ended near or below parallel spins and wasn't followed up.", "The electrons with a U may settle in several states, and this is the lowest that a search found in this cell.", "The ground state's Fermi level lies about 0.2 eV above a gap of about 2.7 eV, with 1 electron between them for every 63 atoms. A functional without exact exchange, or a high symmetry, can spread out a carrier that the real crystal traps.", "The crystal comes out as a metal with its U, which suits insulators: a U favours moments, and an order of charges or orbitals that would open a gap can be missed.", "Spin–orbit coupling takes the ground state's density of states at the Fermi level from 0.05 to 0.08 per eV per atom."]}, "run_times": {"this_property": ["r²SCAN+U single point with electric field gradients (63 atoms, 140 k-points, spin-polarised): 8.7 min on 32 vCPUs (Intel Xeon).", "r²SCAN+U single point with electric field gradients (63 atoms, 72 k-points, spin-polarised): 8.4 min on 16 vCPUs (Intel Xeon).", "Together these used 6.9 vCPU-hours."]}}